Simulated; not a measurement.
{"formula": "CuTa2F12", "space_group": "P-1", "property": "infrared spectrum", "method": {"name": "r²SCAN+rVV10, from the harmonic vibrations at Γ and the Born charges, with those charges from Berry phases, and with the electronic permittivity in HSE06", "program": "dft", "known_error": "In our tests of r²SCAN on 200 measured infrared and Raman lines of 41 crystals, half of the frequencies were within 1.6% and nine in ten within 7%, soft ones worst, but no intensity was compared with a measurement; none of those tests was on a magnet."}, "notes": ["In our tests HSE06's electronic permittivity was 5% below the measured one in MnO, and 7 to 25% below PBEsol+U's in four oxides.", "By symmetry, the optical modes are 21Ag, seen in Raman spectra alone; and 21Au, seen in infrared spectra alone.", "Only a few kinds of bond are examined in naming a mode's motion, so it may also stretch others.", "The lines are at their harmonic, transverse frequencies. Stability away from Γ wasn't calculated. Intensities are areas, averaged over directions and for a mole of the formula as it's written. A relative one has the largest as 100, and is null where symmetry forbids the line. Only the main shares of the kinetic energy are given.", "The values leave out spin–orbit coupling.", "The remaining notes are on the crystal's structure and ground state.", "Without a U, the gap in r²SCAN+rVV10 of a compound with moments on an open d shell can be several times too narrow.", "r²SCAN+rVV10 can choose the wrong magnetic order, or give one to a crystal that really has none."], "caution": "Some of these results are doubtful; see the notes after them.", "values": {"infrared_active_lines": 21, "strongest_line_cm-1": 573, "its_intensity_km_per_mol": 857, "total_intensity_km_per_mol": 4215, "highest_polar_longitudinal_frequency_cm-1": 746, "lines": [{"frequency_cm-1": 60, "symmetry": "Ag", "relative_intensity": null, "raman_active": true, "kinetic_energy": "Ta 55%, F 45%"}, {"frequency_cm-1": 63, "symmetry": "Ag", "relative_intensity": null, "raman_active": true, "kinetic_energy": "Ta 61%, F 39%"}, {"frequency_cm-1": 82, "symmetry": "Ag", "relative_intensity": null, "raman_active": true, "kinetic_energy": "Ta 62%, F 38%"}, {"frequency_cm-1": 92, "symmetry": "Au", "relative_intensity": 0, "raman_active": false, "kinetic_energy": "F 88%"}, {"frequency_cm-1": 99, "symmetry": "Au", "relative_intensity": 0, "raman_active": false, "kinetic_energy": "F 95%"}, {"frequency_cm-1": 112, "symmetry": "Ag", "relative_intensity": null, "raman_active": true, "kinetic_energy": "F 94%"}, {"frequency_cm-1": 113, "symmetry": "Au", "relative_intensity": 2, "raman_active": false, "kinetic_energy": "F 92%"}, {"frequency_cm-1": 123, "symmetry": "Ag", "relative_intensity": null, "raman_active": true, "kinetic_energy": "F 99%"}, {"frequency_cm-1": 132, "symmetry": "Ag", "relative_intensity": null, "raman_active": true, "kinetic_energy": "F 92%"}, {"frequency_cm-1": 140, "symmetry": "Au", "relative_intensity": 4, "raman_active": false, "kinetic_energy": "F 86%"}, {"frequency_cm-1": 153, "symmetry": "Ag", "relative_intensity": null, "raman_active": true, "kinetic_energy": "F 87%"}, {"frequency_cm-1": 155, "symmetry": "Au", "relative_intensity": 8, "raman_active": false, "kinetic_energy": "Cu 65%, F 26%"}, {"frequency_cm-1": 160, "symmetry": "Au", "relative_intensity": 9, "raman_active": false, "kinetic_energy": "F 90%"}, {"frequency_cm-1": 169, "symmetry": "Ag", "relative_intensity": null, "raman_active": true, "kinetic_energy": "F 92%"}, {"frequency_cm-1": 179, "symmetry": "Au", "relative_intensity": 19, "raman_active": false, "kinetic_energy": "F 60%, Cu 24%, Ta 16%"}, {"frequency_cm-1": 188, "symmetry": "Au", "relative_intensity": 11, "raman_active": false, "kinetic_energy": "F 78%, Ta 17%"}, {"frequency_cm-1": 193, "symmetry": "Ag", "relative_intensity": null, "raman_active": true, "kinetic_energy": "F 94%"}, {"frequency_cm-1": 199, "symmetry": "Au", "relative_intensity": 17, "raman_active": false, "kinetic_energy": "F 77%"}, {"frequency_cm-1": 206, "symmetry": "Au", "relative_intensity": 19, "raman_active": false, "kinetic_energy": "F 71%, Ta 22%"}, {"frequency_cm-1": 209, "symmetry": "Ag", "relative_intensity": null, "raman_active": true, "kinetic_energy": "F 88%"}, {"frequency_cm-1": 247, "symmetry": "Au", "relative_intensity": 2, "raman_active": false, "kinetic_energy": "F 78%, Cu 17%"}, {"frequency_cm-1": 249, "symmetry": "Ag", "relative_intensity": null, "raman_active": true, "kinetic_energy": "F 92%"}, {"frequency_cm-1": 255, "symmetry": "Ag", "relative_intensity": null, "raman_active": true, "kinetic_energy": "F 89%"}, {"frequency_cm-1": 265, "symmetry": "Au", "relative_intensity": 3, "raman_active": false, "kinetic_energy": "F 74%, Cu 25%"}, {"frequency_cm-1": 282, "symmetry": "Au", "relative_intensity": 2, "raman_active": false, "kinetic_energy": "F 90%"}, {"frequency_cm-1": 292, "symmetry": "Ag", "relative_intensity": null, "raman_active": true, "kinetic_energy": "F 99%"}, {"frequency_cm-1": 310, "symmetry": "Ag", "relative_intensity": null, "raman_active": true, "kinetic_energy": "F 99%"}, {"frequency_cm-1": 317, "symmetry": "Ag", "relative_intensity": null, "raman_active": true, "kinetic_energy": "F 93%"}, {"frequency_cm-1": 349, "symmetry": "Au", "relative_intensity": 12, "raman_active": false, "kinetic_energy": "F 66%, Cu 29%"}, {"frequency_cm-1": 351, "symmetry": "Au", "relative_intensity": 7, "raman_active": false, "kinetic_energy": "F 73%, Cu 24%"}, {"frequency_cm-1": 405, "symmetry": "Ag", "relative_intensity": null, "raman_active": true, "kinetic_energy": "F 97%", "motion": "stretches Ta–F"}, {"frequency_cm-1": 505, "symmetry": "Au", "relative_intensity": 88, "raman_active": false, "kinetic_energy": "F 91%", "motion": "stretches Cu–F and Ta–F"}, {"frequency_cm-1": 513, "symmetry": "Ag", "relative_intensity": null, "raman_active": true, "kinetic_energy": "F 94%", "motion": "stretches Ta–F"}, {"frequency_cm-1": 528, "symmetry": "Au", "relative_intensity": 87, "raman_active": false, "kinetic_energy": "F 92%", "motion": "stretches Ta–F and Cu–F"}, {"frequency_cm-1": 573, "symmetry": "Au", "relative_intensity": 100, "raman_active": false, "kinetic_energy": "F 88%", "motion": "stretches Ta–F"}, {"frequency_cm-1": 628, "symmetry": "Ag", "relative_intensity": null, "raman_active": true, "kinetic_energy": "F 90%", "motion": "stretches Ta–F"}, {"frequency_cm-1": 662, "symmetry": "Au", "relative_intensity": 43, "raman_active": false, "kinetic_energy": "F 92%", "motion": "stretches Ta–F"}, {"frequency_cm-1": 666, "symmetry": "Ag", "relative_intensity": null, "raman_active": true, "kinetic_energy": "F 92%", "motion": "stretches Ta–F"}, {"frequency_cm-1": 678, "symmetry": "Au", "relative_intensity": 46, "raman_active": false, "kinetic_energy": "F 91%", "motion": "stretches Ta–F"}, {"frequency_cm-1": 682, "symmetry": "Ag", "relative_intensity": null, "raman_active": true, "kinetic_energy": "F 92%", "motion": "stretches Ta–F"}, {"frequency_cm-1": 732, "symmetry": "Au", "relative_intensity": 10, "raman_active": false, "kinetic_energy": "F 97%", "motion": "stretches Ta–F"}, {"frequency_cm-1": 738, "symmetry": "Ag", "relative_intensity": null, "raman_active": true, "kinetic_energy": "F 95%", "motion": "stretches Ta–F"}]}, "structure": {"cell": {"a": 4.951, "b": 5.317, "c": 8.668, "alpha": 75.48, "beta": 87.96, "gamma": 62.98}, "sites": [["Cu", "1a", 0, 0, 0], ["Ta", "2i", 0.2236, 0.5142, 0.728], ["F", "2i", 0.1943, 0.2554, 0.2778], ["F", "2i", 0.1874, 0.2486, 0.9313], ["F", "2i", 0.1938, 0.2623, 0.6244], ["F", "2i", 0.2497, 0.7437, 0.8729], ["F", "2i", 0.29, 0.7452, 0.5494], ["F", "2i", 0.3496, 0.7205, 0.2055]], "relaxed_in": "r²SCAN+rVV10", "starting_structure": "a guess, made by putting other elements into another crystal's structure, and relaxing or resizing it with learned potentials"}, "ground_state": {"method": "r²SCAN+rVV10", "program": "dft", "energy_above_hull_meV_per_atom": 0, "magnetic_order": "ferromagnetic", "kind_of_order_is_decided_in_this_method": false}, "notes_on_the_results": {"notes": ["The second strongest line, at 505 cm⁻¹, is 88% as strong as the strongest, so a small error could make them change places.", "The Born charges, as means over directions and each element's atoms, are 2.33 for Cu, 5.26 for Ta and −1.07 for F. A line's dipole needn't follow from the mean Born charges, since their principal values run from −2.34 to −0.51 for F.", "The remaining notes are on the crystal's structure and ground state.", "The magnetic order is undecided, since the lowest states are too close to rank with confidence."]}, "run_times": {"this_property": ["r²SCAN+rVV10 finite-difference Γ-point phonons with their ground state (15 atoms, 126 k-points, spin-polarised): 7.2 min on 16 vCPUs (AMD EPYC).", "r²SCAN+rVV10 single point with Berry-phase polarisation, 46 runs (15 atoms, 280 k-points, spin-polarised): 21 to 48 s each on 16 vCPUs (AMD EPYC), summing to 26 min.", "HSE06 single point (15 atoms, 48 k-points, spin-polarised): 44 s on 16 vCPUs (AMD EPYC).", "HSE06 DFPT permittivity and Born charges with their ground state (15 atoms, 48 k-points, further k-points of its own for the field's response, spin-polarised): 5.0 min on 32 vCPUs (AMD EPYC).", "Together these used 12 vCPU-hours."]}}